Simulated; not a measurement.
{"formula": "CrNi9Sb2", "space_group": "P4/mmm", "property": "plasma frequency and Fermi velocity", "method": {"name": "r²SCAN", "program": "The DFT code and BoltzTraP2 26.3.1", "known_error": "In our tests on 28 metals, its plasma frequencies missed the measured ones by 13% in the median and were mostly too high, most of all in the magnets Fe and FeSn, at 1.7 and 2.6 times the measured."}, "notes": ["BoltzTraP2 interpolated the bands from 889 irreducible k-points. The sums over the Fermi surface are at 300 K, without spin–orbit coupling. The plasma frequency is Drude's, unscreened. All electrons are taken to have one mean free path λ, which isn't calculated. Correlations that make electrons heavier are left out.", "These are the figures of the magnetic order that is given, and can change much with that order.", "The remaining notes are on the crystal's structure and ground state.", "r²SCAN puts the magnetic metals Cr, Fe and Co too low in energy beside many of their compounds, so one that has been made can seem unstable, most of all where that element is among its competing phases.", "r²SCAN can give a metal moments that are too large, or that the real one lacks, and can choose the wrong order."], "values": {"plasma_frequency_eV": 2.42, "rms_fermi_velocity_1e5_m_per_s": 2.03, "resistivity_times_mean_free_path_1e-16_ohm_m2": 19.3, "lowest_plasma_frequency_eV": 2.29, "highest_plasma_frequency_eV": 2.48, "resistivity_times_mean_free_path_along_best_axis_1e-16_ohm_m2": 17.6, "resistivity_times_mean_free_path_along_worst_axis_1e-16_ohm_m2": 24.2, "spin_polarisation_of_current_percent": 51}, "structure": {"cell": {"a": 3.65, "c": 10.864}, "sites": [["Cr", "1a", 0, 0, 0], ["Ni", "1c", 0.5, 0.5, 0], ["Ni", "2e", 0, 0.5, 0.5], ["Ni", "2h", 0.5, 0.5, 0.3317], ["Ni", "4i", 0, 0.5, 0.1564], ["Sb", "2g", 0, 0, 0.3258]], "relaxed_in": "r²SCAN", "starting_structure": "a calculated one from the Alexandria database"}, "ground_state": {"method": "r²SCAN", "program": "dft", "energy_above_hull_meV_per_atom": 37, "magnetic_order": "ferromagnetic"}, "notes_on_the_results": {"notes": ["The plasma frequency is 2.48 eV in the ab plane and 2.29 along c, with a root mean square of 2.42.", "The resistivity times λ is 17.6 × 10⁻¹⁶ Ω m² in the ab plane and 24.2 along c, with a harmonic mean of 19.3.", "The mean plasma frequency is 2.10 eV for the majority spin and 1.20 eV for the minority spin, which add in squares. In these sums the two spins have 0.48 and 0.18 states per eV and atom, with root-mean-square velocities of 2.06 and 1.95 × 10⁵ m/s. With one relaxation time, the current's spin polarisation is 51%, in favour of the majority spin."]}, "run_times": {"this_property": ["r²SCAN single point with band energies, 9 runs (12 atoms, 784 k-points, spin-polarised): from 18 s (bands at 60 k-points) to 55 s (bands at 296 k-points) on 16 vCPUs, summing to 4.9 min.", "BoltzTraP2, band interpolation and Boltzmann transport, 4 runs (12 atoms, 21 bands): from 7 s (60 irreducible k-points) to 12 s (889 irreducible k-points) on 4 vCPUs (Intel Xeon), summing to 33 s.", "Together these used 81 vCPU-minutes."]}}